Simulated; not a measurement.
{"formula": "Cu2MnSn", "space_group": "Fm-3m", "property": "magnetocrystalline anisotropy and orbital moments", "method": {"name": "r²SCAN with spin–orbit coupling, by second variation with a local stand-in for r²SCAN's exchange–correlation kernel in the spins' response", "program": "dft", "known_error": "We haven't tested its orbital moments against measurements."}, "notes": ["Orbital moments are means over a site's atoms, within atomic spheres, in second variation, and positive where parallel to the atom's spin.", "The finest k-mesh has 729 points, with 46 empty bands and a smearing of 0.1 eV.", "The remaining notes are on the crystal's structure and ground state.", "r²SCAN can give a metal moments that are too large, or that the real one lacks, and can choose the wrong order."], "structure": {"cell": {"a": 6.2}, "sites": [["Cu", "8c", 0.25, 0.25, 0.25], ["Mn", "4a", 0, 0, 0], ["Sn", "4b", 0.5, 0.5, 0.5]], "relaxed_in": "r²SCAN", "starting_structure": "a measured one from the Crystallography Open Database"}, "values": {"anisotropy_constant_MJ_per_m3": null, "spin_magnetisation_T": 0.8, "orbital_moments_μB": {"spins along a": {"Cu": 0.004, "Mn": 0.009}}}, "measured": ["Measured: saturation moment per atom 1.02 μB (printed as average moment per Mn atom).", "Measured: saturation moment per atom 1.03 μB (L2_1).", "Measured: saturation moment per atom 1.028 μB (saturation magnetisation)."], "ground_state": {"method": "r²SCAN", "program": "dft", "energy_above_hull_meV_per_atom": 71, "magnetic_order": "ferromagnetic"}, "notes_on_the_results": {"notes": ["Spin–orbit coupling is added to the collinear state by second variation. In r²SCAN the spin moments within atomic spheres are Mn 3.97 μB.", "The crystal and its order are cubic, so to second order in the coupling no direction is favoured. The fourth-order constant that is left isn't calculated. In a metal it is usually some hundredths of a MJ/m³, but can be much more where an atom has a large orbital moment."]}, "run_times": {"this_property": ["r²SCAN single point with force-theorem magnetic anisotropy (4 atoms, 9×9×9 k-mesh, spin-polarised): 16 s on 4 vCPUs (AMD EPYC)."]}}